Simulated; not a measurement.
{"formula": "K2LiVO4", "space_group": "C2/m", "property": "electric field gradients and quadrupole couplings", "method": {"name": "r²SCAN", "program": "dft", "known_error": "In our tests on 74 crystals, 83 quadrupole couplings of various elements lay typically 10% from the measured ones, and within 25% four times in five, though small ones can be far off."}, "notes": ["The gradients are for atoms at rest. Vzz is the tensor's principal value of largest size. A coupling is the size of eQVzz/h, for the isotope's tabulated quadrupole moment Q (Stone, IAEA, INDC(NDS)-0833, 2021). A site's number counts its element's sites in the structure's order.", "The remaining notes are on the crystal's structure and ground state.", "In a chromate or an alkali metal's vanadate, the gap in r²SCAN can be too wide, as four were by 15 to 23% in our tests."], "caution": "Some of these results are doubtful; see the notes after them.", "values": {"sites": {"K1": {"Vzz_1e21_V_per_m2": -2.13, "asymmetry": 0.28, "isotope": "39K", "quadrupole_coupling_size_MHz": 3.11, "highest_NQR_line_MHz": 1.57}, "K2": {"Vzz_1e21_V_per_m2": -1.21, "asymmetry": 0.01, "isotope": "39K", "quadrupole_coupling_size_MHz": 1.77, "highest_NQR_line_MHz": 0.884}, "Li": {"Vzz_1e21_V_per_m2": 0.165, "asymmetry": 0.35, "isotope": "7Li", "quadrupole_coupling_size_MHz": 0.159, "highest_NQR_line_MHz": 0.081}, "V": {"Vzz_1e21_V_per_m2": -0.48, "asymmetry": 0.88, "Vzz_axis": "at 19° to its shortest bond (to O)", "isotope": "51V", "quadrupole_coupling_size_MHz": 0.599, "highest_NQR_line_MHz": 0.118}, "O1": {"Vzz_1e21_V_per_m2": 1.25, "asymmetry": 0.61, "isotope": "17O", "quadrupole_coupling_size_MHz": 0.773, "highest_NQR_line_MHz": 0.218}, "O2": {"Vzz_1e21_V_per_m2": 1.11, "asymmetry": 0.16, "isotope": "17O", "quadrupole_coupling_size_MHz": 0.684, "highest_NQR_line_MHz": 0.204}, "O3": {"Vzz_1e21_V_per_m2": 1.16, "asymmetry": 0.52, "isotope": "17O", "quadrupole_coupling_size_MHz": 0.718, "highest_NQR_line_MHz": 0.205}}}, "structure": {"cell": {"a": 8.368, "b": 7.68, "c": 7.479, "beta": 90.34}, "sites": [["K", "4g", 0, 0.2154, 0], ["K", "4i", 0.299, 0, 0.3245], ["Li", "4h", 0, 0.1765, 0.5], ["V", "4i", 0.2875, 0, 0.7444], ["O", "4i", 0.0975, 0, 0.6567], ["O", "4i", 0.279, 0, 0.9728], ["O", "8j", 0.1123, 0.3193, 0.3282]], "relaxed_in": "r²SCAN", "starting_structure": "a measured one from the Crystallography Open Database"}, "ground_state": {"method": "r²SCAN", "program": "dft", "energy_above_hull_meV_per_atom": 0, "magnetic_order": "none"}, "notes_on_the_results": {"notes": ["By Löwdin's projections, V's d orbitals hold 3.35 electrons, and dxy + dx²−y² − (dxz + dyz)/2 − dz² is −0.03, with z along the axis of Vzz. These counts move charge from anions to cations, so they compare only between sites with like neighbours, and to about 0.03 electron. A positive imbalance makes Vzz more positive, but uneven p orbitals, which aren't counted, often outweigh it.", "Where the asymmetry is near 1, Vzz's sign and axis say little."]}, "run_times": {"this_property": ["r²SCAN single point with electric field gradients (16 atoms, 150 k-points): 7 s on 16 vCPUs (AMD EPYC).", "r²SCAN single point (16 atoms, 150 k-points): 12 s on 16 vCPUs (Intel Xeon).", "Together these used 5.1 vCPU-minutes."]}}